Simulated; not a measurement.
{"formula": "HgC2NH2I2", "space_group": "P-1", "property": "band gap under pressure", "method": {"name": "r²SCAN+rVV10, from cells of slightly less and more volume with the shape and atoms relaxed, at 0 K", "program": "dft", "known_error": "In our tests of r²SCAN on nine mostly stiff crystals without moments, the gap's dE/d ln V was on average 1.0 eV from the measured one and its dE/dP 7 meV per GPa, though a soft crystal's error per GPa can be many times that."}, "notes": ["Its molecules, chains or layers are only weakly bound to one another, so the modulus, and any slope per GPa, is rough.", "The slopes leave out spin–orbit coupling, which can change them.", "The remaining notes are on the crystal's structure and ground state.", "In a crystal of molecules, the gap in r²SCAN+rVV10 was typically 35 to 45% narrower than by G₀W₀ in our tests.", "With spin–orbit coupling a gap in r²SCAN+rVV10 is usually too narrow, so it needn't be nearer the real one than the gap without."], "values": {"gap_slope_with_pressure_meV_per_GPa": -264, "gap_slope_with_log_volume_eV": 2.7, "least_direct_gap_slope_with_log_volume_eV": 1.82, "hydrostatic_bulk_modulus_GPa": 10.2}, "structure": {"cell": {"a": 6.975, "b": 6.984, "c": 8.396, "alpha": 95.87, "beta": 110.03, "gamma": 112.63}, "sites": [["Hg", "2i", 0.1018, 0.2795, 0.3937], ["C", "2i", 0.3254, 0.8356, 0.006], ["C", "2i", 0.4619, 0.0635, 0.8521], ["N", "2i", 0.289, 0.9, 0.8595], ["H", "2i", 0.1832, 0.702, 0.0107], ["H", "2i", 0.4316, 0.1145, 0.7319], ["I", "2i", 0.0528, 0.7614, 0.3551], ["I", "2i", 0.3479, 0.3647, 0.2072]], "relaxed_in": "r²SCAN+rVV10", "starting_structure": "a measured one from the Crystallography Open Database"}, "ground_state": {"method": "r²SCAN+rVV10", "program": "dft", "energy_above_hull_meV_per_atom": 188, "band_gap_eV": 2.57, "band_gap_with_spin_orbit_eV": 2.4, "magnetic_order": "none"}, "notes_on_the_results": {"notes": ["With 2% less and more volume (steps of 0.02 in ln V), and the shape and atoms relaxed, the pressure changes by +0.22 and −0.19 GPa, which is a bulk modulus of 10.2 GPa. Each 1% of volume changes a by 0.42%, b by 0.27% and c by 0.34%, and the angles too.", "The r²SCAN+rVV10 gap changes by −55 meV when squeezed and by +53 meV when stretched, so dE/d ln V is 2.70 eV and dE/dP is −263.7 meV per GPa.", "The least direct gap changes by −38 meV when squeezed and by +35 meV when stretched, so its dE/d ln V is 1.82 eV and its dE/dP is −177.9 meV per GPa."]}, "run_times": {"this_property": ["r²SCAN+rVV10 relaxation in a fixed cell, 11 runs (16 atoms, 144 k-points): from 15 s (1 step) to 73 s (6 steps) on 16 vCPUs, summing to 7.0 min.", "r²SCAN+rVV10 single point with band energies, 3 runs (16 atoms, 36 k-points): from 10 s (bands at 72 k-points) to 13 s (bands at 77 k-points) on 16 vCPUs (Intel Xeon), summing to 36 s.", "Together these used 2.0 vCPU-hours."]}}